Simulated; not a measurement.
{"formula": "BaNiGa6", "space_group": "P4/mmm", "property": "orbital make-up of the electronic states", "method": {"name": "r²SCAN, with Löwdin's projections of the states", "program": "our DFT code", "known_error": "In our tests on 61 crystals, our DFT code and VASP agreed within 0.05 eV on a centre and 1 point on a share nine times in ten, but another choice of orbitals often changes a share by 10 to 60% of itself, and typically moves a centre by 0.1 eV, or by 0.3 for an early metal's d and 0.7 for a metal's p."}, "notes": ["Our DFT code projects the states on free atoms' orbitals, made orthogonal by Löwdin's method, and our own script averages over energy, so counts and shares are approximate.", "A shell's centre is the mean energy of the middle 80% of its filled states, over all its element's atoms, and its marks are the means around their 10% and 90% points. Its count includes its share of the bonds, so a formally empty shell has one too.", "Energies are from the Fermi level, and states are counted down to −12 eV, or −17 for Ba 5p, Ga 4s and Ga 4p. A shell may have gaps between its marks, so its centre is a mean and needn't be a level. Weight in a distant band can pull a mark far out, and the centre too.", "Densities of states are of both spins, and are converged to about 5%, except beside narrow peaks and in dips. Those at the Fermi level are averaged over about 0.1 eV, so beside a steep edge they take in its tail.", "The rest of the states lies in shells that aren't named, such as most elements' outer s, or in no orbital, as between the atoms. Most metals' empty p shells aren't projected on, so their neighbours' counts and shares take in part of that weight.", "The empty d shell of Ba is projected on for the shares, and not for the counts.", "The d shell of Ba is wide enough to take in part of the neighbours' states, so its weight at the Fermi level can be too high.", "These states are calculated without spin–orbit coupling, which would split Ba 5p."], "values": {"filled_shells": {"Ba 5p": {"electrons_per_atom": 5.9, "centre_eV": -13.4, "lower_mark_eV": -13.7, "upper_mark_eV": -11.3}, "Ni 3d": {"electrons_per_atom": 8.9, "centre_eV": -1.9, "lower_mark_eV": -3.0, "upper_mark_eV": -1.1}, "Ga 4s": {"electrons_per_atom": 1.1, "centre_eV": -6.5, "lower_mark_eV": -9.7, "upper_mark_eV": -2.6}, "Ga 4p": {"electrons_per_atom": 2.2, "centre_eV": -3.41, "lower_mark_eV": -8.9, "upper_mark_eV": -0.7}}, "states_at_the_fermi_level_per_eV_per_atom": 0.26, "mean_states_per_eV_per_atom_in_ranges_from_the_fermi_level": {"−1.5 to 0 eV": 0.59, "−0.3 to 0 eV": 0.31, "0 to 0.3 eV": 0.3, "0 to 1.5 eV": 0.25}, "shares_at_the_fermi_level_percent": {"Ga 4p": 61, "Ba 5d": 15, "Ni 3d": 12, "Ga 4s": 9, "the rest": 4}, "states_at_the_fermi_level_per_eV_per_atom_of_its_element": {"Ba 5d": 0.3, "Ni 3d": 0.26, "Ga 4s": 0.03, "Ga 4p": 0.21}}, "structure": {"cell": {"a": 4.354, "c": 8.075}, "sites": [["Ba", "1a", 0, 0, 0], ["Ni", "1b", 0, 0, 0.5], ["Ga", "2h", 0.5, 0.5, 0.1597], ["Ga", "4i", 0, 0.5, 0.3417]], "relaxed_in": "r²SCAN", "starting_structure": "a calculated one from the Open Quantum Materials Database"}, "ground_state": {"method": "r²SCAN", "program": "our DFT code", "energy_above_hull_meV_per_atom": 44, "magnetic_order": "none"}, "notes_on_the_results": {"notes": ["Within 1.5 eV of the Fermi level the density of states, per eV and atom and averaged over about 0.1 eV, is highest (1.43) at −1.45 eV. It stays above half of that from −1.88 to −1.18 eV, which reaches beyond those 1.5 eV. Within 1.5 eV of the Fermi level it is lowest (0.17) at +1.05 eV."]}, "run_times": {"this_property": ["Our DFT code, r²SCAN single point with density of states, 2 runs (8 atoms, 320 k-points, 1,800-point k-mesh for the density of states): 40 to 53 s each on 4 vCPUs (AMD EPYC).", "Of these, the runs added for the analysis of the shells (methods run: r²SCAN) used 3.5 vCPU-minutes.", "Of these, the runs added for the analysis of the Fermi level (methods run: r²SCAN) used 2.7 vCPU-minutes.", "A calculation may also rest on runs that weren't added for it."]}}